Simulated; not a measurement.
{"formula": "Bi2ZrO5", "space_group": "Pnma", "property": "spin–orbit splittings at the band edges", "method": {"name": "r²SCAN with spin–orbit coupling", "program": "dft", "known_error": "In our tests on 11 semiconductors with no atom heavier than tellurium, r²SCAN's split-off energies were typically 5% under the measured ones (in Carrier and Wei, arXiv:cond-mat/0403409), while its gaps are usually too narrow, and its spin splittings have had only one test against measurement (Sakano et al., arXiv:1205.3005)."}, "notes": ["The bands, and so the gap, were made self-consistent with spin–orbit coupling, with no atom moved.", "The crystal has an inversion, which with time reversal keeps every level twofold, so no band's spins are split.", "The remaining notes are on the crystal's structure and ground state.", "The gap in r²SCAN is typically 20 to 30% too narrow, by our tests.", "With spin–orbit coupling a gap in r²SCAN is usually too narrow, so it needn't be nearer the real one than the gap without."], "caution": "The crystal's structure or ground state is in some doubt; see the notes after the results.", "values": {"r²SCAN_gap_without_the_coupling_eV": 1.9, "r²SCAN_gap_with_the_coupling_eV": 1.52, "valence_top_at": "Γ", "conduction_bottom_at": "Γ", "valence_spin_splitting_meV": 0, "valence_spin_splitting_coefficient_α_eV_Å": 0, "conduction_spin_splitting_meV": 0, "conduction_spin_splitting_coefficient_α_eV_Å": 0}, "structure": {"cell": {"a": 9.943, "b": 6.845, "c": 6.28}, "sites": [["Bi", "8d", 0.1731, 0.0003, 0.0208], ["Zr", "4c", 0.4978, 0.25, 0.9387], ["O", "4c", 0.2069, 0.25, 0.6632], ["O", "4c", 0.314, 0.25, 0.1345], ["O", "4c", 0.4917, 0.25, 0.587], ["O", "8d", 0.0843, 0.0308, 0.3464]], "relaxed_in": "r²SCAN", "starting_structure": "a calculated one from the Alexandria database"}, "ground_state": {"method": "r²SCAN", "program": "dft", "energy_above_hull_meV_per_atom": 53, "magnetic_order": "none"}, "notes_on_the_results": {"notes": ["Without the coupling, neither edge is a threefold level that lies clear of the other bands, so no split-off energy is given.", "The remaining notes are on the crystal's structure and ground state.", "The ground state's band edges weren't searched for again with spin–orbit coupling, so its gap with that may be too wide."]}, "run_times": {"this_property": ["r²SCAN+SOC single point with band energies (32 atoms, 24 k-points, with a search for the band edges over many further k-points): 27 s on 16 vCPUs (AMD EPYC)."]}}